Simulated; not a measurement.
{"material": "amorphous SiO₂/largely crystalline HfO₂ with an oxide layer of 50% Gd and 50% Ge", "family": "dipole layers between amorphous silica and largely crystalline hafnia", "design": {"dopant": "Ge", "codopant": "Gd", "share": 50}, "added_cations_1e14_per_cm2": {"Gd": 3.63, "Ge": 3.63}, "method": "Learned potentials made this structure. NEP89 quenched the two films, and PET-MAD relaxed them, and then, with every mass set to 25 u, melted the middle of the stack at 5000 K, held it at 3200 K for 4.5 ps, cooled it to 1400 K in 9 ps and then to 100 K, and relaxed it. r²SCAN in VASP at 420 eV (PAW, Γ point, dipole correction) then relaxed it for up to 12 steps, towards 0.12 eV/Å. Atoms tagged 0 stayed where the potentials put them, and those tagged 2 moved as one body. A threshold shift is the vacuum step of a blank, which is the same stack with a layer of HfO₂, less this stack's. The learned potential is poor for open 4f shells, so it melted Y in place of Gd, and only the DFT relaxation tells the two apart. There Gd is trivalent, with its 4f electrons held in the core, so their levels are left out of the gap. Our DFT code has no PAW file of Eu, Gd or Yb with 4f in the core, so VASP calculated these cells. The undoped ones are our DFT code's.", "check_against_measurements": "This method missed its check: for six elements, differences between mean shifts were 0.32 V off, where 0.25 was allowed and predicting no change gives 0.44. That supports a large change's direction, and not its size. The other quantities are unchecked. Measured with Gd alone, in other stacks: about −0.35 V from a cap of unknown dose, though +0.11 V without the gate's silicon overlayer (Caraveo-Frescas et al., Applied Physics Letters, 2012). No measured shift was compared for Ge.", "limits": "There is no silicon channel, gate metal or fixed charge, and the layer was put at the interface by hand. The potentials have no explicit long-range electrostatics. PET-MAD's energies favour large dipoles more than r²SCAN's do, so it probably exaggerates differences between layers. The slab's free faces can set its gap. The melt's height is fixed by an assumed volume for each oxide, which the added thickness mostly repeats.", "note": "This is one small glass. Its step scatters from glass to glass by 0.6 to 1.2 V, depending on the layer, so only the mean of many is a prediction. A state's shares are of its weight inside VASP's PAW spheres, and another division would give other shares.", "zero_of_the_shifts": "The blank only adds HfO₂ to HfO₂, which should shift nothing, yet its vacuum step lies 0.26 ± 0.05 V from that of the stack with no layer, for an unknown cause. So the zero of these shifts is unsure by about that much, and those from the blank were mostly more negative than the measured ones.", "threshold_shift_of_all_cells_V": {"mean": -0.28, "standard_error": 0.069, "cells": 125, "mean_from_the_stack_with_no_layer": -0.024}, "r2SCAN": {"vacuum_step_hafnia_less_silica_eV": -0.879, "slab_gap_eV": 3.865, "highest_filled_state_shares": {"O": 0.92, "Si": 0.0, "Hf": 0.08, "Ge": 0.0, "Gd": 0.0}, "lowest_empty_state_shares": {"O": 0.39, "Si": 0.03, "Hf": 0.24, "Ge": 0.27, "Gd": 0.07}, "threshold_shift_V": -0.951, "largest_force_left_eV_per_angstrom": 0.105, "dopants": {"Gd": {"effective_coordination_number": 5.26, "oxygen_bond_angstrom": 2.277, "share_of_its_oxygens_on_Si": 0.71, "share_of_its_oxygens_on_Hf": 0.52}, "Ge": {"effective_coordination_number": 4.2, "oxygen_bond_angstrom": 1.771, "share_of_its_oxygens_on_Si": 0.5, "share_of_its_oxygens_on_Hf": 0.38}}, "Si_O_Si_bridges": 35, "oxygens_on_one_Si": 26, "O_O_bonds": 0}, "structure_from_the_learned_potentials": {"cell_angstrom": [10.5, 10.5, 29.0], "elements": "O O Si O O Si O O O O Si Si O Si O O Si Si Si O Si O O O Si Si O O O O Si Si O O O O Si O O O O O Si O Si Si O Si O O O O Si O O O O O O O O Si O Si Si Si O O Si O O O O O Hf O O O O O O Hf Hf Hf Hf O Hf Hf O O O O O O O Hf O Hf O O O O O O Hf O Hf Hf O O Hf O Hf O O O O O Hf Hf Hf O O Hf O O O Hf O O O Hf Hf O O Hf O O O O Hf Hf O O O O O O O Ge O Gd Ge O Gd O O O O Ge Gd Gd O O Ge O", "tags": "1001110011011110011100101001010001101000000101000011000101100111111101012112212121111221111122222121122112221122212211111111222211122122121122221111111111111111111111", "positions_angstrom": [[8.63, 3.074, 12.268], [4.109, 6.675, 7.303], [1.584, 4.051, 7.826], [9.038, 10.044, 11.834], [5.824, 6.529, 11.171], [1.597, 4.059, 13.144], [2.352, 7.379, 5.55], [8.678, 5.124, 7.443], [3.457, 2.18, 9.895], [8.795, 3.39, 9.547], [1.629, 8.667, 6.27], [6.306, 7.593, 15.26], [1.045, 0.305, 12.92], [1.483, 9.034, 9.473], [10.446, 8.744, 9.968], [1.655, 8.47, 7.897], [7.398, 9.168, 8.359], [9.574, 8.584, 11.34], [7.575, 10.453, 11.205], [2.139, 5.242, 14.159], [3.836, 0.393, 6.128], [2.869, 3.189, 7.358], [0.664, 3.717, 17.023], [0.127, 3.354, 7.662], [1.196, 2.654, 18.193], [7.943, 5.652, 6.079], [7.91, 9.407, 5.259], [2.325, 8.529, 10.865], [6.96, 10.434, 7.439], [10.496, 7.909, 12.514], [5.672, 6.67, 7.723], [6.789, 10.482, 5.818], [5.194, 10.15, 5.578], [1.915, 0.098, 9.332], [8.307, 7.55, 11.21], [5.534, 3.272, 6.484], [0.926, 8.058, 16.248], [0.074, 8.82, 5.782], [6.182, 8.06, 8.418], [6.534, 6.389, 6.392], [7.602, 4.289, 5.207], [2.514, 9.981, 5.876], [3.943, 3.288, 6.129], [4.439, 10.247, 10.088], [9.007, 8.393, 5.985], [5.892, 2.544, 15.173], [3.984, 0.674, 7.734], [2.973, 6.073, 6.297], [8.116, 2.613, 7.11], [3.692, 1.853, 5.374], [1.675, 2.814, 14.254], [1.785, 4.214, 9.438], [9.042, 3.619, 7.958], [3.614, 4.779, 5.475], [7.008, 1.477, 5.174], [6.135, 7.43, 13.606], [8.846, 6.849, 5.432], [0.204, 4.655, 12.682], [7.345, 1.492, 10.772], [8.65, 8.45, 7.583], [5.913, 5.393, 8.691], [3.46, 0.682, 9.266], [4.302, 7.798, 18.175], [7.893, 2.996, 10.83], [2.939, 3.608, 10.394], [5.646, 5.135, 10.262], [7.926, 7.988, 15.439], [4.132, 4.702, 10.432], [7.038, 2.917, 5.944], [7.729, 9.685, 9.785], [1.665, 5.462, 7.048], [2.48, 3.51, 11.928], [0.47, 6.045, 23.82], [0.35, 1.288, 18.198], [10.414, 5.685, 18.324], [8.11, 7.786, 21.811], [5.39, 0.791, 22.006], [8.182, 5.721, 13.159], [8.155, 2.534, 23.765], [10.174, 9.136, 16.346], [0.465, 2.545, 23.825], [0.218, 9.77, 18.524], [7.965, 7.786, 19.75], [7.753, 4.359, 19.667], [5.327, 6.046, 18.051], [0.463, 9.548, 23.826], [6.862, 4.286, 23.393], [2.784, 7.905, 19.632], [1.744, 8.55, 17.553], [5.359, 8.824, 15.65], [5.908, 6.284, 16.135], [4.042, 6.09, 20.179], [8.11, 4.284, 21.807], [8.155, 9.531, 23.771], [5.39, 4.291, 22.003], [1.612, 7.796, 23.397], [0.14, 0.793, 22.009], [7.885, 0.604, 19.736], [2.86, 7.802, 21.81], [4.637, 3.168, 16.026], [6.952, 2.205, 16.331], [8.11, 0.783, 21.813], [5.39, 7.794, 22.005], [6.762, 9.398, 20.076], [4.175, 10.354, 15.197], [0.138, 7.796, 22.01], [4.274, 2.542, 22.292], [6.861, 7.786, 23.396], [6.106, 4.018, 18.5], [4.506, 0.396, 17.195], [1.61, 0.796, 23.4], [8.159, 6.03, 23.766], [9.526, 2.54, 22.294], [5.281, 1.244, 14.422], [5.714, 2.539, 23.82], [2.906, 9.547, 23.77], [4.115, 2.868, 19.978], [8.577, 2.494, 19.938], [2.892, 4.464, 19.728], [1.734, 9.017, 12.894], [4.862, 2.392, 18.095], [1.016, 3.632, 19.474], [8.553, 10.387, 17.807], [5.326, 9.567, 18.552], [2.861, 4.294, 21.807], [2.911, 6.046, 23.761], [2.908, 2.549, 23.768], [9.528, 6.04, 22.294], [6.723, 6.226, 19.574], [6.104, 1.087, 18.994], [1.551, 6.21, 19.334], [9.524, 9.543, 22.297], [6.859, 0.786, 23.397], [4.114, 9.445, 20.106], [5.717, 6.04, 23.817], [4.278, 6.043, 22.288], [2.24, 0.354, 15.368], [0.14, 4.291, 22.009], [1.406, 9.3, 19.932], [9.331, 9.595, 20.129], [1.615, 4.293, 23.395], [4.273, 9.543, 22.295], [5.712, 9.539, 23.823], [2.861, 0.8, 21.813], [6.48, 3.573, 14.047], [6.678, 4.081, 10.882], [6.444, 9.78, 12.082], [3.618, 4.987, 17.819], [9.152, 4.202, 15.016], [8.129, 3.996, 13.646], [6.939, 8.264, 17.874], [10.38, 6.171, 14.104], [8.45, 8.764, 16.95], [2.747, 2.495, 17.792], [9.062, 2.59, 16.593], [9.423, 7.718, 18.239], [9.255, 5.953, 20.109], [8.846, 4.461, 18.014], [3.646, 9.309, 13.354], [0.991, 1.167, 14.452], [4.7, 8.784, 11.492], [2.679, 4.109, 15.989], [1.42, 8.044, 14.708], [9.959, 1.338, 15.153], [7.167, 6.856, 12.319], [0.439, 6.481, 16.434]]}, "structure_after_r2SCAN": {"cell_angstrom": [10.5, 10.5, 29.0], "elements": "O O Si O O Si O O O O Si Si O Si O O Si Si Si O Si O O O Si Si O O O O Si Si O O O O Si O O O O O Si O Si Si O Si O O O O Si O O O O O O O O Si O Si Si Si O O Si O O O O O Hf O O O O O O Hf Hf Hf Hf O Hf Hf O O O O O O O Hf O Hf O O O O O O Hf O Hf Hf O O Hf O Hf O O O O O Hf Hf Hf O O Hf O O O Hf O O O Hf Hf O O Hf O O O O Hf Hf O O O O O O O Ge O Gd Ge O Gd O O O O Ge Gd Gd O O Ge O", "tags": "1001110011011110011100101001010001101000000101000011000101100111111101012112212121111221111122222121122112221122212211111111222211122122121122221111111111111111111111", "positions_angstrom": [[8.716, 3.016, 12.222], [4.109, 6.675, 7.303], [1.584, 4.051, 7.826], [9.118, 10.064, 11.802], [5.955, 6.487, 11.132], [1.687, 4.019, 13.072], [2.352, 7.379, 5.55], [8.678, 5.124, 7.443], [3.554, 2.213, 9.824], [8.821, 3.393, 9.538], [1.629, 8.667, 6.27], [6.505, 7.668, 15.169], [1.165, 0.308, 12.852], [1.552, 9.042, 9.463], [10.52, 8.779, 9.957], [1.655, 8.47, 7.897], [7.398, 9.168, 8.359], [9.67, 8.608, 11.332], [7.638, 10.448, 11.21], [2.273, 5.263, 13.977], [3.836, 0.393, 6.128], [2.869, 3.189, 7.358], [0.87, 3.837, 16.962], [0.127, 3.354, 7.662], [1.424, 2.747, 18.093], [7.943, 5.652, 6.079], [7.91, 9.407, 5.259], [2.423, 8.503, 10.81], [6.96, 10.434, 7.439], [10.621, 7.963, 12.491], [5.672, 6.67, 7.723], [6.789, 10.482, 5.818], [5.194, 10.15, 5.578], [1.992, 0.106, 9.359], [8.422, 7.561, 11.18], [5.534, 3.272, 6.484], [1.169, 8.129, 16.115], [0.074, 8.82, 5.782], [6.182, 8.06, 8.418], [6.534, 6.389, 6.392], [7.602, 4.289, 5.207], [2.514, 9.981, 5.876], [3.943, 3.288, 6.129], [4.555, 10.282, 10.074], [9.007, 8.393, 5.985], [6.038, 2.591, 15.06], [3.984, 0.674, 7.734], [2.973, 6.073, 6.297], [8.116, 2.613, 7.11], [3.692, 1.853, 5.374], [1.807, 2.826, 14.222], [1.822, 4.227, 9.428], [9.042, 3.619, 7.958], [3.614, 4.779, 5.475], [7.008, 1.477, 5.174], [6.272, 7.395, 13.547], [8.846, 6.849, 5.432], [0.272, 4.583, 12.636], [7.393, 1.464, 10.733], [8.65, 8.45, 7.583], [5.913, 5.393, 8.691], [3.534, 0.692, 9.277], [4.53, 7.921, 18.022], [7.935, 2.961, 10.815], [2.995, 3.609, 10.357], [5.69, 5.1, 10.26], [8.134, 8.059, 15.288], [4.161, 4.731, 10.454], [7.038, 2.917, 5.944], [7.723, 9.65, 9.797], [1.665, 5.462, 7.048], [2.531, 3.407, 11.868], [0.692, 6.212, 23.628], [0.555, 1.389, 18.08], [10.626, 5.81, 18.197], [8.332, 7.954, 21.619], [5.612, 0.958, 21.814], [8.351, 5.694, 13.058], [8.377, 2.702, 23.574], [10.416, 9.21, 16.164], [0.687, 2.712, 23.633], [0.444, 9.874, 18.36], [8.19, 7.932, 19.579], [7.957, 4.516, 19.496], [5.517, 6.15, 17.967], [0.685, 9.715, 23.635], [7.085, 4.453, 23.201], [3.006, 8.049, 19.46], [1.979, 8.632, 17.416], [5.58, 8.93, 15.513], [6.109, 6.384, 16.07], [4.278, 6.23, 19.996], [8.332, 4.451, 21.616], [8.377, 9.699, 23.58], [5.612, 4.458, 21.811], [1.834, 7.964, 23.206], [0.362, 0.96, 21.817], [8.091, 0.736, 19.57], [3.082, 7.969, 21.619], [4.831, 3.264, 15.937], [7.109, 2.209, 16.196], [8.332, 0.95, 21.621], [5.612, 7.961, 21.813], [6.985, 9.537, 19.904], [4.339, 10.409, 15.086], [0.36, 7.963, 21.819], [4.496, 2.709, 22.1], [7.083, 7.954, 23.204], [6.319, 4.134, 18.364], [4.697, 0.488, 17.045], [1.832, 0.963, 23.209], [8.382, 6.198, 23.574], [9.748, 2.708, 22.103], [5.366, 1.33, 14.29], [5.936, 2.706, 23.628], [3.128, 9.714, 23.579], [4.336, 3.016, 19.824], [8.764, 2.637, 19.688], [3.092, 4.607, 19.582], [1.894, 9.045, 12.813], [5.064, 2.501, 17.962], [1.262, 3.698, 19.397], [8.794, 10.528, 17.622], [5.551, 9.689, 18.385], [3.083, 4.461, 21.615], [3.133, 6.213, 23.569], [3.13, 2.716, 23.577], [9.75, 6.207, 22.102], [6.956, 6.374, 19.411], [6.317, 1.196, 18.824], [1.783, 6.321, 19.182], [9.746, 9.71, 22.106], [7.081, 0.953, 23.206], [4.325, 9.581, 19.922], [5.939, 6.207, 23.625], [4.5, 6.21, 22.097], [2.392, 0.342, 15.281], [0.362, 4.458, 21.817], [1.621, 9.427, 19.76], [9.546, 9.743, 19.946], [1.837, 4.461, 23.204], [4.495, 9.71, 22.104], [5.935, 9.706, 23.632], [3.083, 0.967, 21.622], [6.631, 3.633, 13.954], [6.693, 4.011, 10.846], [6.541, 9.796, 12.139], [3.834, 5.082, 17.698], [9.31, 4.228, 14.98], [8.308, 3.985, 13.601], [7.184, 8.422, 17.711], [10.524, 6.198, 14.024], [8.69, 8.889, 16.773], [2.958, 2.561, 17.652], [9.218, 2.6, 16.603], [9.657, 7.85, 18.08], [9.477, 6.116, 19.952], [9.039, 4.651, 17.862], [3.79, 9.352, 13.265], [1.129, 1.172, 14.393], [4.851, 8.742, 11.428], [2.865, 4.239, 15.868], [1.681, 8.054, 14.589], [10.098, 1.372, 15.088], [7.298, 6.814, 12.269], [0.681, 6.553, 16.328]]}, "run_times": ["melt and quench of 2 cells with the learned potential PET-MAD, 64 runs (166 atoms): 2,104 to 4,694 s each on 4 vCPUs (AMD EPYC, Intel Xeon).", "r²SCAN relaxation in VASP, 128 runs (166 atoms): 551 to 18,823 s each on 16 vCPUs (AMD EPYC, Intel Xeon).", "HSE06 single point in VASP, 4 runs (166 atoms): 1,430 to 2,333 s each on 16 vCPUs (AMD EPYC, Intel Xeon)."]}